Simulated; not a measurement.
{"formula": "Ca2PI", "space_group": "R-3m", "property": "electronic permittivity and Born charges", "method": {"name": "HSE06 perturbation theory, with the ions held, on the structure from r²SCAN+rVV10", "program": "dft", "known_error": "In our tests of HSE06 on 19 crystals without moments, the electronic permittivity was typically 2% from the measured one, and at worst 35% too low."}, "notes": ["The indices and the reflectance, at normal incidence, hold well below the gap and above the vibrations, and the polarisability is by Clausius and Mossotti's relation. A single permittivity is a mean over directions, and the single index and the reflectance follow from the mean electronic permittivity. The principal indices are listed lowest first, and the birefringence is their spread.", "Tensors have x along a and y in the plane of a and b, and a Born tensor is that of the atom at its site's listed position, with a row for each direction of the field.", "The structure's stability wasn't tested in HSE06.", "The values leave out spin–orbit coupling.", "The remaining notes are on the crystal's structure and ground state.", "The gap in r²SCAN+rVV10 is typically 20 to 30% too narrow, by our tests."], "caution": "The crystal's structure or ground state is in some doubt; see the notes after the results.", "structure": {"cell": {"a": 4.28, "c": 22.096}, "sites": [["Ca", "6c", 0, 0, 0.2697], ["P", "3a", 0, 0, 0], ["I", "3b", 0, 0, 0.5]], "relaxed_in": "r²SCAN+rVV10", "starting_structure": "a measured one from the Crystallography Open Database"}, "values": {"electronic_permittivity": 5.32, "refractive_index": 2.31, "principal_refractive_indices": [2.27, 2.325, 2.325], "birefringence": 0.055, "reflectance_below_the_gap": 0.156, "electronic_polarisability_Å3_per_formula_unit": 16.5, "electronic_permittivity_tensor": [[5.4, 0, 0], [0, 5.4, 0], [0, 0, 5.15]], "born_charges_e": [{"site": "Ca", "mean": 2.22, "tensor": [[2.29, 0, 0], [0, 2.29, 0], [0, 0, 2.07]]}, {"site": "P", "mean": -3.0, "tensor": [[-3.29, 0, 0], [0, -3.29, 0], [0, 0, -2.42]]}, {"site": "I", "mean": -1.44, "tensor": [[-1.3, 0, 0], [0, -1.3, 0], [0, 0, -1.73]]}]}, "ground_state": {"method": "r²SCAN+rVV10", "program": "dft", "energy_above_hull_meV_per_atom": 0, "magnetic_order": "none"}, "notes_on_the_results": {"notes": ["The remaining notes are on the crystal's structure and ground state.", "Learned potentials relaxed some other structures of this formula and put them higher, and DFT didn't calculate them, so one may still be lower."]}, "run_times": {"this_property": ["HSE06 single point (4 atoms, 32 k-points): 6 s on 16 vCPUs (AMD EPYC).", "HSE06 DFPT permittivity and Born charges with their ground state (4 atoms, 32 k-points, further k-points of its own for the field's response): 31 s on 16 vCPUs (AMD EPYC).", "Together these used 9.9 vCPU-minutes."]}}